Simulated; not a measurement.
{"formula": "BaLuCuFeO5", "space_group": "P4mm", "property": "surface energy and band edges", "of": {"face": "(1 0 3)", "terminations": ["O, with Ba at 0.34 Å beneath it as cut", "O, with Fe at 0.62 Å beneath it as cut"]}, "method": {"name": "r²SCAN+U (U = 2.5 eV on Fe) on a slab", "program": "dft"}, "notes": ["The cut isn't flat, but goes round some atoms.", "The slab's two sides differ, so its energy and stress are their means, and any pair of numbers is in the order of the terminations.", "With a U, the d or f electrons at a face may have several states, and no other was sought.", "The slab is bare and stoichiometric. A learned potential (PET-OMat) chose its cut.", "The remaining notes are on the crystal's structure and ground state.", "r²SCAN binds monovalent Cu in oxides too weakly against divalent Cu and the metal, by about 0.1 eV for each Cu atom in our test against measurement. So it makes Cu₂O unstable against CuO and Cu, though the real one is stable.", "r²SCAN+U can choose the wrong magnetic order, or give one to a crystal that really has none."], "caution": "Some of these results are doubtful; see the notes after them.", "structure": {"cell": {"a": 3.834, "c": 7.784}, "sites": [["Ba", "1a", 0, 0, 0], ["Lu", "1a", 0, 0, 0.4647], ["Cu", "1b", 0.5, 0.5, 0.26], ["Fe", "1b", 0.5, 0.5, 0.7043], ["O", "1b", 0.5, 0.5, 0.9424], ["O", "2c", 0.5, 0, 0.2809], ["O", "2c", 0.5, 0, 0.6346]], "relaxed_in": "r²SCAN+U (U = 2.5 eV on Fe)", "starting_structure": "a calculated one from the Materials Project", "slab": {"atoms": 144, "thickness_A": 17.2, "surface_cell": {"a": 7.67, "b": 13.89, "gamma": 90.0}}}, "values": {"mean_surface_energy_J_per_m2": null, "ionisation_energy_eV": null, "electron_affinity_eV": null}, "ground_state": {"method": "r²SCAN+U", "program": "dft", "energy_above_hull_meV_per_atom": 2, "magnetic_order": "antiferromagnetic"}, "notes_on_the_results": {"notes": ["Those differ slightly, which adds to the error of any difference between the runs, and can by itself fail a check.", "As cut, the slab has an electric field inside, from a polar cut or from charge that passes between its sides, and it wasn't relaxed. Another termination of this face needn't have one. Such a field tilts a slab's levels, and makes its energy depend on its thickness. So its figures are unreliable, and none is given as a value.", "The cut breaks 9.4 Ba–O (2.75 to 2.91 Å), 3.8 Cu–O (1.92 to 2.47 Å), 3.8 Fe–O (1.85 to 1.99 Å) and 3.8 Lu–O (2.33 to 2.39 Å) bonds per nm², besides 13.1 Ba–O (3.43 Å) contacts, for the two new faces together.", "The remaining notes are on the crystal's structure and ground state.", "The crystal has moments on Cu, which has no U, and in our tests on such compounds the gap in r²SCAN+U was typically a third of HSE06's."], "on_the_method": {"known_error": "None applies, since it gives no value."}}, "run_times": {"this_property": ["The learned potential PET-OMat, first guess at the structure, which DFT may not use (18 atoms): 13 s on 4 vCPUs (AMD EPYC).", "The learned potential PET-OMat, screening and relaxations of candidate slabs, 8 runs: from 9 s (at most 96 atoms) to 4.1 min (at most 96 atoms, 9 faces) on 16 vCPUs, summing to 15 min.", "r²SCAN+U single point, 21 runs (spin-polarised): from 38 s (18 atoms, 192 k-points) to 22 min (90 atoms, 32 k-points, cell with vacuum) on 16 vCPUs, summing to 2.5 h.", "r²SCAN+U single point, 7 runs (spin-polarised, cell with vacuum): from 7.2 min (144 atoms, 32 k-points) to 65 min (162 atoms, 32 k-points) on 32 vCPUs, summing to 2.7 h.", "r²SCAN+U single point, 3 runs (18 atoms, spin-polarised): from 1.9 min (144 k-points) to 3.2 min (160 k-points) on 4 vCPUs (Intel Xeon), summing to 7.4 min.", "r²SCAN+U single point (90 atoms, 16 k-points, spin-polarised, cell with vacuum): 46 min on 16 vCPUs (Intel Xeon).", "r²SCAN+U single point (90 atoms, 64 k-points, spin-polarised, cell with vacuum): 2.3 h on 32 vCPUs (Intel Xeon).", "r²SCAN+U relaxation in a fixed cell, 2 runs (90 atoms, spin-polarised, cell with vacuum): 12 min (15 k-points, 6 steps) and 14 min (6 k-points, 7 steps) on 16 vCPUs (Intel Xeon).", "r²SCAN+U relaxation in a fixed cell (144 atoms, 15 k-points, spin-polarised, cell with vacuum, 7 steps): 21 min on 32 vCPUs (Intel Xeon).", "HSE06 single point with band energies (18 atoms, 32 k-points, bands at 2 k-points, spin-polarised): 55 s on 16 vCPUs (Intel Xeon).", "r²SCAN+U single point with band energies, 2 runs (18 atoms, bands at 1 k-point, spin-polarised): 9 s (32 k-points) and 19 s (147 k-points) on 4 vCPUs (AMD EPYC).", "HSE06 single point (90 atoms, 6 k-points, spin-polarised, cell with vacuum): 13 min on 32 vCPUs (Intel Xeon).", "Together these used 243 vCPU-hours.", "These runs were for 9 cuts of its faces together."]}}